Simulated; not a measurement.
{"formula": "KNa3Tl2I6", "space_group": "C2/m", "property": "Bader charges", "method": {"name": "r²SCAN+rVV10, with Bader's analysis of the density", "program": "our DFT code", "known_error": "In our tests on over 100 crystals, our DFT code's and VASP's mean charges of an element differed by 0.01 e in the median, and by about 0.3 e at most, in perchlorates, where our DFT code's match a calculation with all the electrons."}, "notes": ["Sites are numbered by element in the order of the structure's list, and are given only where an element's atoms differ by 0.05 e or more.", "A Bader charge is not an oxidation state: in a salt it's usually smaller, and in an alloy it also counts how the atoms share the space.", "Our own script averages the atoms' charges, and gives any maximum of the density on a bond between two like atoms of a non-metal or metalloid to those atoms.", "The values leave out spin–orbit coupling.", "The remaining notes are on the crystal's structure and ground state.", "Without spin–orbit coupling, the gap in r²SCAN+rVV10 of a halide of Tl or Pb is typically about 10% too narrow.", "With spin–orbit coupling a gap in r²SCAN+rVV10 is usually too narrow, so it needn't be nearer the real one than the gap without."], "structure": {"cell": {"a": 20.79, "b": 4.676, "c": 9.572, "beta": 105.22}, "sites": [["K", "2a", 0, 0, 0], ["Na", "2c", 0, 0, 0.5], ["Na", "4i", 0.3333, 0, 0.164], ["Tl", "4i", 0.332, 0, 0.6622], ["I", "4i", 0.16, 0, 0.6011], ["I", "4i", 0.1725, 0, 0.0714], ["I", "4i", 0.4951, 0, 0.2639]], "relaxed_in": "r²SCAN+rVV10", "starting_structure": "a calculated one from the Alexandria database"}, "values": {"mean_charges_e": {"K": 0.82, "Na": 0.87, "Tl": 0.59, "I": -0.77}, "charges_of_unlike_sites_e": {"I1": -0.73, "I2": -0.77, "I3": -0.8}, "mean_basin_volumes_Å3": {"K": 22.4, "Na": 10.4, "Tl": 33.5, "I": 54.7}}, "ground_state": {"method": "r²SCAN+rVV10", "program": "our DFT code", "energy_above_hull_meV_per_atom": 15, "magnetic_order": "none"}, "run_times": {"this_property": ["Our DFT code, r²SCAN+rVV10 single point with Bader charges (12 atoms, 96 k-points): 18 s on 16 vCPUs (Intel Xeon)."]}}